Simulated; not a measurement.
{"material": "Hg₀.₃₇₅Zn₀.₆₂₅S/Ge on Ge(110)", "family": "junctions between semiconductors of different families", "design": {"substrate": "Ge", "face": "110", "first": "Hg0.375Zn0.625S", "second": "Ge"}, "junction": "Hg₀.₃₇₅Zn₀.₆₂₅S/Ge on Ge(110)", "substrate": "Ge", "face": "110", "method": "VASP. Each layer is strained to the substrate's lattice and relaxed in r²SCAN+rVV10. Its band edges are HSE06's, plus the shift that spin–orbit coupling gives the valence edge in r²SCAN. A superlattice of the two, relaxed in r²SCAN, lines them up. An alloy's conduction edge is the centre of its lowest unfolded valley. Its valence edge comes from the centre of its cell's three top levels, split again by the standard three-band formula, with its parents' calculated splitting under this strain and the cell's own strength of spin–orbit coupling.", "check_against_measurements": {"summary": "Against 14 measured junctions between families, the barrier for holes missed by 0.38 eV on average and by up to 0.75. Ten have germanium or its tin alloy as one side, six of them from one laboratory, and all ten steps came out too large in size. Only two join a III–V to a II–VI, and both came out about 0.2 eV too small. The other two, with silicon and copper chloride, came out 0.6 eV too small, and silicon-rich layers were left out of these rules after that was seen. Ten were measured on (001), where the offset depends on the interface's make-up, and all were calculated on (110). Barriers for electrons missed by 0.34 on average, their changes were no better than predicting none, and the gaps weren't scored.", "properties": {"barrier for holes": {"bar": "missed, with values 0.38 eV off on average against a bar of 0.34, though its error in a change is 0.17 where predicting no change has 0.49", "least_change_taken_as_resolved": "0.65 eV"}}, "failed": {"barrier for electrons": "an error in a change of 0.34 eV, against a bar of 0.17 and 0.33 for predicting no change"}}, "limits": "The atoms are at rest and the interfaces abrupt. Each layer is taken as coherent and uniform, whether or not it could be grown so. This method's gaps are mostly too small, by up to about 0.3 eV in cubic III–V compounds, 0.5 in cubic II–VI ones and 0.9 in ZnO, so it can close a narrow gap that is really open. Real interfaces between families mix and dope each other, which is left out. Against the centre of the top levels in cells of 256 atoms, in r²SCAN without spin–orbit coupling, an alloy's valence edge was mostly within 0.04 eV, but up to 0.12 too low in alloys of very unlike anions, whose highest, partly localised level lay up to 0.18 above it. The small cell also mixes the valleys, so the conduction edge can lie 0.3 eV above the cell's lowest level, and is then uncertain by about 0.1.", "definition": "A barrier is the step in energy that a carrier meets in passing from the first layer into the second, as the mean of the superlattice's two interfaces. For electrons it is the second layer's conduction edge less the first's, and for holes the first layer's valence edge less the second's.", "barriers_eV": {"HSE06": {"electrons": 0.44, "holes": -1.435}, "HSE06 with spin–orbit coupling": {"electrons": 0.44, "holes": -1.522}}, "alignment_as_calculated": "of type II, with electrons in the first layer and holes in the second, whose edges lie 0.28 eV apart (within the method's error of touching), though its smaller barrier is near enough to zero for the method's error to change the type", "first_layer": {"material": "Hg0.375Zn0.625S", "cell": "one special quasirandom structure of 32 atoms", "unstrained_a_by_Vegards_law_A": 5.573, "mean_strain_in_plane_percent": 1.38, "strain_along_growth_axis_percent": -1.67, "mean_tensile_stress_in_plane_GPa": 1.6, "mean_bond_lengths_A": {"Hg–S": 2.551, "Zn–S": 2.354}, "band_gap_eV": {"HSE06": 1.806, "HSE06 with spin–orbit coupling": 1.799}, "HSE06_valleys_above_conduction_edge_eV": {"Γ": [0.0], "L": [1.43, 1.43, 1.66, 1.62], "X": [2.26, 2.26, 2.2], "Δ": [2.34, 2.34, 2.29]}, "splitting_of_top_two_valence_bands_from_its_parents_under_this_strain_eV": 0.092, "small_cells_own_highest_level_above_the_valence_edge_eV": 0.083, "structure_before_relaxing": {"cell_A": [[7.99, 0.0, 0.0], [0.0, 11.3, 0.0], [0.0, 0.0, 7.817]], "symbols": ["Hg", "S", "Hg", "S", "Zn", "S", "Hg", "S", "Hg", "S", "Zn", "S", "Hg", "S", "Zn", "S", "Zn", "S", "Zn", "S", "Zn", "S", "Zn", "S", "Hg", "S", "Zn", "S", "Zn", "S", "Zn", "S"], "positions_A": [[0.0, 0.0, 0.977], [0.0, 1.412, 2.931], [1.998, 2.825, 2.931], [1.998, 4.238, 0.977], [0.0, 0.0, 4.885], [0.0, 1.412, 6.84], [1.998, 2.825, 6.84], [1.998, 4.238, 4.885], [0.0, 5.65, 0.977], [0.0, 7.062, 2.931], [1.998, 8.475, 2.931], [1.998, 9.888, 0.977], [0.0, 5.65, 4.885], [0.0, 7.062, 6.84], [1.998, 8.475, 6.84], [1.998, 9.888, 4.885], [3.995, 0.0, 0.977], [3.995, 1.412, 2.931], [5.993, 2.825, 2.931], [5.993, 4.238, 0.977], [3.995, 0.0, 4.885], [3.995, 1.412, 6.84], [5.993, 2.825, 6.84], [5.993, 4.238, 4.885], [3.995, 5.65, 0.977], [3.995, 7.062, 2.931], [5.993, 8.475, 2.931], [5.993, 9.888, 0.977], [3.995, 5.65, 4.885], [3.995, 7.062, 6.84], [5.993, 8.475, 6.84], [5.993, 9.888, 4.885]]}, "structure_after_relaxing": {"cell_A": [[7.99, 0.0, 0.0], [0.0, 11.3, 0.0], [0.0, 0.0, 7.75]], "symbols": ["Hg", "S", "Hg", "S", "Zn", "S", "Hg", "S", "Hg", "S", "Zn", "S", "Hg", "S", "Zn", "S", "Zn", "S", "Zn", "S", "Zn", "S", "Zn", "S", "Hg", "S", "Zn", "S", "Zn", "S", "Zn", "S"], "positions_A": [[-0.013, -0.116, 0.969], [-0.126, 1.391, 3.035], [2.06, 2.683, 2.956], [1.988, 4.256, 0.969], [-0.035, -0.074, 4.844], [-0.126, 1.391, 6.652], [2.06, 2.683, 6.731], [2.121, 4.412, 4.844], [-0.088, 5.702, 0.969], [-0.003, 7.356, 2.917], [2.034, 8.544, 2.95], [2.148, 9.826, 0.969], [-0.097, 5.645, 4.844], [-0.003, 7.356, 6.77], [2.034, 8.544, 6.737], [1.998, 9.973, 4.844], [4.04, -0.083, 0.969], [4.137, 1.237, 2.91], [5.954, 2.746, 2.94], [5.97, 4.02, 0.969], [4.032, -0.097, 4.844], [4.137, 1.237, 6.777], [5.954, 2.746, 6.747], [5.821, 4.163, 4.844], [4.039, 5.744, 0.969], [4.015, 7.222, 3.043], [5.968, 8.536, 2.949], [5.858, 9.767, 0.969], [4.023, 5.725, 4.844], [4.015, 7.222, 6.644], [5.968, 8.536, 6.738], [5.999, 9.91, 4.844]]}}, "second_layer": {"material": "Ge", "cell": "four atoms", "unstrained_a_by_Vegards_law_A": 5.65, "mean_strain_in_plane_percent": 0.0, "strain_along_growth_axis_percent": -0.0, "mean_tensile_stress_in_plane_GPa": -0.1, "mean_bond_lengths_A": {"Ge–Ge": 2.447}, "band_gap_eV": {"HSE06": 0.812, "HSE06 with spin–orbit coupling": 0.716}, "HSE06_valleys_above_conduction_edge_eV": {"L": [-0.0, -0.0, 0.0, 0.0], "Γ": [0.09], "Δ": [0.24, 0.24, 0.24], "X": [0.44, 0.44, 0.44]}, "r2SCAN_splitting_of_top_two_valence_bands_eV": 0.0, "structure_before_relaxing": {"cell_A": [[3.995, 0.0, 0.0], [0.0, 5.65, 0.0], [0.0, 0.0, 3.995]], "symbols": ["Ge", "Ge", "Ge", "Ge"], "positions_A": [[0.0, 0.0, 0.999], [0.0, 1.412, 2.996], [1.998, 2.825, 2.996], [1.998, 4.238, 0.999]]}, "structure_after_relaxing": {"cell_A": [[3.995, 0.0, 0.0], [0.0, 5.65, 0.0], [0.0, 0.0, 3.995]], "symbols": ["Ge", "Ge", "Ge", "Ge"], "positions_A": [[0.0, 0.0, 0.999], [0.0, 1.412, 2.996], [1.998, 2.825, 2.996], [1.998, 4.238, 0.999]]}}, "superlattice_before_relaxing": {"cell_A": [[7.99, 0.0, 0.0], [0.0, 11.3, 0.0], [0.0, 0.0, 31.48]], "symbols": ["Hg", "S", "Hg", "S", "Zn", "S", "Hg", "S", "Hg", "S", "Zn", "S", "Hg", "S", "Zn", "S", "Zn", "S", "Zn", "S", "Zn", "S", "Zn", "S", "Hg", "S", "Zn", "S", "Zn", "S", "Zn", "S", "Hg", "S", "Hg", "S", "Zn", "S", "Hg", "S", "Hg", "S", "Zn", "S", "Hg", "S", "Zn", "S", "Zn", "S", "Zn", "S", "Zn", "S", "Zn", "S", "Hg", "S", "Zn", "S", "Zn", "S", "Zn", "S", "Ge", "Ge", "Ge", "Ge", "Ge", "Ge", "Ge", "Ge", "Ge", "Ge", "Ge", "Ge", "Ge", "Ge", "Ge", "Ge", "Ge", "Ge", "Ge", "Ge", "Ge", "Ge", "Ge", "Ge", "Ge", "Ge", "Ge", "Ge", "Ge", "Ge", "Ge", "Ge", "Ge", "Ge", "Ge", "Ge", "Ge", "Ge", "Ge", "Ge", "Ge", "Ge", "Ge", "Ge", "Ge", "Ge", "Ge", "Ge", "Ge", "Ge", "Ge", "Ge", "Ge", "Ge", "Ge", "Ge", "Ge", "Ge", "Ge", "Ge", "Ge", "Ge", "Ge", "Ge"], "positions_A": [[7.977, 11.184, 0.969], [7.865, 1.391, 3.035], [2.06, 2.683, 2.956], [1.988, 4.256, 0.969], [7.956, 11.226, 4.844], [7.865, 1.391, 6.652], [2.06, 2.683, 6.731], [2.121, 4.412, 4.844], [7.902, 5.702, 0.969], [7.987, 7.356, 2.917], [2.034, 8.544, 2.95], [2.148, 9.826, 0.969], [7.893, 5.645, 4.844], [7.987, 7.356, 6.77], [2.034, 8.544, 6.737], [1.998, 9.973, 4.844], [4.04, 11.217, 0.969], [4.137, 1.237, 2.91], [5.954, 2.746, 2.94], [5.97, 4.02, 0.969], [4.032, 11.203, 4.844], [4.137, 1.237, 6.777], [5.954, 2.746, 6.747], [5.821, 4.163, 4.844], [4.039, 5.744, 0.969], [4.015, 7.222, 3.043], [5.968, 8.536, 2.949], [5.858, 9.767, 0.969], [4.023, 5.725, 4.844], [4.015, 7.222, 6.644], [5.968, 8.536, 6.738], [5.999, 9.91, 4.844], [7.977, 11.184, 8.718], [7.865, 1.391, 10.785], [2.06, 2.683, 10.706], [1.988, 4.256, 8.718], [7.956, 11.226, 12.593], [7.865, 1.391, 14.402], [2.06, 2.683, 14.48], [2.121, 4.412, 12.593], [7.902, 5.702, 8.718], [7.987, 7.356, 10.667], [2.034, 8.544, 10.7], [2.148, 9.826, 8.718], [7.893, 5.645, 12.593], [7.987, 7.356, 14.52], [2.034, 8.544, 14.487], [1.998, 9.973, 12.593], [4.04, 11.217, 8.719], [4.137, 1.237, 10.66], [5.954, 2.746, 10.69], [5.97, 4.02, 8.718], [4.032, 11.203, 12.594], [4.137, 1.237, 14.527], [5.954, 2.746, 14.497], [5.821, 4.163, 12.593], [4.039, 5.744, 8.718], [4.015, 7.222, 10.792], [5.968, 8.536, 10.699], [5.858, 9.767, 8.718], [4.023, 5.725, 12.593], [4.015, 7.222, 14.394], [5.968, 8.536, 14.488], [5.999, 9.91, 12.593], [7.99, 0.0, 16.498], [7.99, 1.412, 18.496], [1.998, 2.825, 18.496], [1.998, 4.238, 16.498], [7.99, 0.0, 20.493], [7.99, 1.412, 22.491], [1.998, 2.825, 22.491], [1.998, 4.238, 20.493], [7.99, 0.0, 24.488], [7.99, 1.412, 26.486], [1.998, 2.825, 26.486], [1.998, 4.238, 24.488], [7.99, 0.0, 28.484], [7.99, 1.412, 30.481], [1.998, 2.825, 30.481], [1.998, 4.238, 28.484], [7.99, 5.65, 16.498], [7.99, 7.062, 18.496], [1.998, 8.475, 18.496], [1.998, 9.888, 16.498], [7.99, 5.65, 20.493], [7.99, 7.062, 22.491], [1.998, 8.475, 22.491], [1.998, 9.888, 20.493], [7.99, 5.65, 24.488], [7.99, 7.062, 26.486], [1.998, 8.475, 26.486], [1.998, 9.888, 24.488], [7.99, 5.65, 28.484], [7.99, 7.062, 30.481], [1.998, 8.475, 30.481], [1.998, 9.888, 28.484], [3.995, 0.0, 16.498], [3.995, 1.412, 18.496], [5.993, 2.825, 18.496], [5.993, 4.238, 16.498], [3.995, 0.0, 20.493], [3.995, 1.412, 22.491], [5.993, 2.825, 22.491], [5.993, 4.238, 20.493], [3.995, 0.0, 24.488], [3.995, 1.412, 26.486], [5.993, 2.825, 26.486], [5.993, 4.238, 24.488], [3.995, 0.0, 28.484], [3.995, 1.412, 30.481], [5.993, 2.825, 30.481], [5.993, 4.238, 28.484], [3.995, 5.65, 16.498], [3.995, 7.062, 18.496], [5.993, 8.475, 18.496], [5.993, 9.888, 16.498], [3.995, 5.65, 20.493], [3.995, 7.062, 22.491], [5.993, 8.475, 22.491], [5.993, 9.888, 20.493], [3.995, 5.65, 24.488], [3.995, 7.062, 26.486], [5.993, 8.475, 26.486], [5.993, 9.888, 24.488], [3.995, 5.65, 28.484], [3.995, 7.062, 30.481], [5.993, 8.475, 30.481], [5.993, 9.888, 28.484]]}, "superlattice_after_relaxing": {"cell_A": [[7.99, 0.0, 0.0], [0.0, 11.3, 0.0], [0.0, 0.0, 31.48]], "symbols": ["Hg", "S", "Hg", "S", "Zn", "S", "Hg", "S", "Hg", "S", "Zn", "S", "Hg", "S", "Zn", "S", "Zn", "S", "Zn", "S", "Zn", "S", "Zn", "S", "Hg", "S", "Zn", "S", "Zn", "S", "Zn", "S", "Hg", "S", "Hg", "S", "Zn", "S", "Hg", "S", "Hg", "S", "Zn", "S", "Hg", "S", "Zn", "S", "Zn", "S", "Zn", "S", "Zn", "S", "Zn", "S", "Hg", "S", "Zn", "S", "Zn", "S", "Zn", "S", "Ge", "Ge", "Ge", "Ge", "Ge", "Ge", "Ge", "Ge", "Ge", "Ge", "Ge", "Ge", "Ge", "Ge", "Ge", "Ge", "Ge", "Ge", "Ge", "Ge", "Ge", "Ge", "Ge", "Ge", "Ge", "Ge", "Ge", "Ge", "Ge", "Ge", "Ge", "Ge", "Ge", "Ge", "Ge", "Ge", "Ge", "Ge", "Ge", "Ge", "Ge", "Ge", "Ge", "Ge", "Ge", "Ge", "Ge", "Ge", "Ge", "Ge", "Ge", "Ge", "Ge", "Ge", "Ge", "Ge", "Ge", "Ge", "Ge", "Ge", "Ge", "Ge", "Ge", "Ge"], "positions_A": [[7.988, 11.349, 0.772], [7.848, 1.141, 3.134], [2.032, 2.405, 2.931], [1.999, 4.028, 0.937], [7.95, 10.973, 4.915], [7.86, 1.153, 6.713], [2.043, 2.479, 6.692], [2.117, 4.178, 4.793], [7.916, 5.665, 0.765], [7.992, 7.123, 2.954], [2.03, 8.29, 3.017], [2.114, 9.693, 1.052], [7.889, 5.417, 4.855], [7.985, 7.113, 6.806], [2.03, 8.303, 6.758], [1.999, 9.742, 4.885], [4.021, 11.137, 0.966], [4.135, 1.004, 3.003], [5.956, 2.485, 3.029], [5.987, 3.896, 1.119], [4.029, 10.965, 4.916], [4.121, 1.018, 6.823], [5.95, 2.512, 6.768], [5.813, 3.943, 4.888], [4.049, 5.719, 0.827], [4.01, 6.997, 3.1], [5.972, 8.283, 2.976], [5.897, 9.671, 1.009], [4.017, 5.503, 4.885], [4.005, 6.976, 6.704], [5.964, 8.288, 6.756], [5.99, 9.668, 4.87], [7.97, 10.963, 8.785], [7.855, 1.159, 10.864], [2.059, 2.435, 10.708], [1.973, 4.01, 8.721], [7.952, 10.986, 12.661], [7.878, 1.207, 14.478], [2.012, 2.805, 14.798], [2.135, 4.175, 12.56], [7.898, 5.476, 8.76], [7.983, 7.134, 10.715], [2.03, 8.316, 10.695], [2.136, 9.594, 8.731], [7.922, 5.376, 12.589], [7.986, 7.078, 14.607], [2.02, 8.424, 14.541], [1.993, 9.736, 12.574], [4.03, 10.975, 8.74], [4.134, 0.991, 10.681], [5.942, 2.503, 10.672], [5.964, 3.793, 8.729], [4.026, 10.97, 12.618], [4.089, 1.173, 14.462], [5.962, 2.671, 14.505], [5.82, 3.958, 12.522], [4.015, 5.501, 8.786], [4.012, 7.009, 10.851], [5.965, 8.311, 10.703], [5.854, 9.534, 8.731], [4.016, 5.49, 12.62], [4.003, 6.986, 14.504], [5.97, 8.412, 14.582], [5.993, 9.667, 12.605], [7.966, 0.059, 16.511], [7.982, 1.634, 18.414], [1.994, 3.045, 18.547], [1.988, 4.498, 16.608], [7.999, 0.225, 20.428], [7.999, 1.631, 22.432], [2.005, 3.038, 22.52], [2.0, 4.443, 20.536], [7.997, 0.217, 24.422], [8.0, 1.643, 26.398], [2.004, 3.056, 26.487], [2.006, 4.469, 24.493], [7.999, 0.231, 28.373], [8.005, 1.628, 30.342], [2.069, 2.923, 30.422], [2.018, 4.461, 28.498], [7.923, 5.805, 16.552], [7.975, 7.301, 18.494], [1.995, 8.704, 18.47], [2.0, 9.973, 16.387], [7.995, 5.857, 20.469], [7.996, 7.293, 22.447], [2.007, 8.701, 22.481], [2.003, 10.104, 20.475], [7.996, 5.874, 24.431], [7.997, 7.268, 26.427], [2.003, 8.686, 26.496], [2.006, 10.107, 24.49], [8.0, 5.867, 28.42], [7.992, 7.295, 30.38], [2.027, 8.647, 30.453], [2.016, 10.141, 28.486], [4.009, 0.064, 16.523], [4.004, 1.648, 18.42], [5.997, 3.071, 18.46], [5.996, 4.29, 16.337], [3.993, 0.231, 20.436], [3.999, 1.625, 22.454], [5.997, 3.037, 22.486], [5.996, 4.447, 20.484], [4.005, 0.219, 24.459], [4.003, 1.65, 26.445], [6.005, 3.056, 26.508], [6.002, 4.458, 24.487], [4.0, 0.265, 28.448], [3.993, 1.42, 30.591], [5.939, 2.903, 30.493], [5.99, 4.459, 28.546], [4.054, 5.787, 16.524], [4.007, 7.302, 18.462], [5.991, 8.717, 18.533], [5.982, 9.936, 16.441], [3.995, 5.855, 20.442], [4.004, 7.286, 22.429], [5.997, 8.703, 22.49], [5.994, 10.128, 20.508], [4.006, 5.872, 24.419], [4.007, 7.287, 26.401], [6.006, 8.689, 26.494], [6.002, 10.106, 24.494], [4.004, 5.87, 28.371], [4.009, 7.248, 30.352], [5.98, 8.652, 30.41], [5.988, 10.155, 28.468]]}, "run_times": ["r²SCAN+rVV10 relaxation of a strained layer in VASP, 2 runs (4 to 32 atoms): 65 to 2,779 s each on 16 vCPUs (Intel Xeon).", "r²SCAN and HSE06 levels of a strained layer in VASP, 2 runs (4 to 32 atoms): 246 to 1,526 s each on 16 vCPUs (Intel Xeon).", "r²SCAN levels of a strained layer, without and with spin–orbit coupling, in VASP, 2 runs (4 to 32 atoms): 62 to 766 s each on 16 vCPUs (Intel Xeon).", "r²SCAN relaxation of the superlattice in VASP, 2 runs (128 atoms): 1,486 to 4,669 s each on 60 vCPUs (AMD EPYC)."]}